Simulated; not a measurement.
{"material": "amorphous SiO₂/largely crystalline HfO₂ with an oxide layer of 75% Al and 25% Ca", "family": "dipole layers between amorphous silica and largely crystalline hafnia", "design": {"dopant": "Ca", "codopant": "Al", "share": 75}, "added_cations_1e14_per_cm2": {"Al": 5.44, "Ca": 1.81}, "method": "Learned potentials made this structure. NEP89 quenched the two films, and PET-MAD relaxed them, and then, with every mass set to 25 u, melted the middle of the stack at 5000 K, held it at 3200 K for 4.5 ps, cooled it to 1400 K in 9 ps and then to 100 K, and relaxed it. r²SCAN at 500 eV (PAW, Γ point, dipole correction) then relaxed it for up to 12 steps, towards 0.12 eV/Å. Atoms tagged 0 stayed where the potentials put them, and those tagged 2 moved as one body. The undoped stacks' and crystalline oxides' values were calculated beforehand in the DFT code, with the same PAW files. A threshold shift is the vacuum step of a blank, which is the same stack with a layer of HfO₂, less this stack's.", "check_against_measurements": "This method missed its check: for six elements, differences between mean shifts were 0.32 V off, where 0.25 was allowed and predicting no change gives 0.44. That supports a large change's direction, and not its size. The other quantities are unchecked. Measured with Al alone, in other stacks: +40 mV for each 10¹⁴/cm² (Suarez-Segovia et al., IEEE Electron Device Letters), and +0.12 V for 0.56 nm of its oxide (Zheng et al., IEEE Transactions on Electron Devices, 2022). No measured shift was compared for Ca.", "limits": "There is no silicon channel, gate metal or fixed charge, and the layer was put at the interface by hand. The potentials have no explicit long-range electrostatics. PET-MAD's energies favour large dipoles more than r²SCAN's do, so it probably exaggerates differences between layers. The slab's free faces can set its gap. The melt's height is fixed by an assumed volume for each oxide, which the added thickness mostly repeats.", "note": "This is one small glass. Its step scatters from glass to glass by 0.6 to 1.2 V, depending on the layer, so only the mean of many is a prediction. A state's shares are as the DFT code divides it among the atoms, and another division would give other shares.", "zero_of_the_shifts": "The blank only adds HfO₂ to HfO₂, which should shift nothing, yet its vacuum step lies 0.26 ± 0.05 V from that of the stack with no layer, for an unknown cause. So the zero of these shifts is unsure by about that much, and those from the blank were mostly more negative than the measured ones. This layer's mean shift is negative from the blank and positive from the stack with no layer, so the calculation doesn't show which way it moves a threshold.", "threshold_shift_of_all_cells_V": {"mean": -0.211, "standard_error": 0.076, "cells": 126, "mean_from_the_stack_with_no_layer": 0.06}, "r2SCAN": {"vacuum_step_hafnia_less_silica_eV": -0.648, "slab_gap_eV": 4.059, "highest_filled_state_shares": {"O": 0.95, "Si": 0.0, "Hf": 0.05, "Ca": 0.0, "Al": 0.0}, "lowest_empty_state_shares": {"O": 0.45, "Si": 0.01, "Hf": 0.51, "Ca": 0.01, "Al": 0.02}, "threshold_shift_V": -0.086, "largest_force_left_eV_per_angstrom": 0.059, "dopants": {"Al": {"effective_coordination_number": 4.04, "oxygen_bond_angstrom": 1.781, "share_of_its_oxygens_on_Si": 0.55, "share_of_its_oxygens_on_Hf": 0.45}, "Ca": {"effective_coordination_number": 4.13, "oxygen_bond_angstrom": 2.369, "share_of_its_oxygens_on_Si": 0.55, "share_of_its_oxygens_on_Hf": 0.36}}, "Si_O_Si_bridges": 42, "oxygens_on_one_Si": 12, "O_O_bonds": 0}, "structure_from_the_learned_potentials": {"cell_angstrom": [10.5, 10.5, 29.0], "elements": "O O Si O O O O O O O Si O O O Si Si O O Si Si O O Si Si O O Si O Si Si O Si Si Si Si Si O Si Si O Si O Si O O O O O Si O O O O O O Si O O O O O O O Si O O Si O O O O O O Hf Hf Hf O O O Hf O O O O O Hf O O O Hf Hf Hf O O O Hf O O O O O Hf O O O O O O O Hf O O O O Hf O Hf O O Hf Hf O O O Hf O O O O O Hf O Hf Hf Hf Hf O Hf O O O Hf O Hf O O O O O O O Ca O O Ca Al Al O Al Al O Al Al", "tags": "1010001011010010111101101000001110001111111110101111000010000010000101112211222121112211111212222121121221212212111112122111222222211112111222211111111111111111111", "positions_angstrom": [[8.756, 8.788, 10.295], [10.096, 2.97, 6.347], [3.02, 9.494, 10.53], [10.276, 7.886, 8.471], [8.275, 9.634, 7.827], [0.673, 5.413, 7.589], [7.832, 4.084, 10.746], [6.567, 9.819, 5.682], [1.14, 6.559, 10.107], [3.884, 0.306, 10.226], [7.968, 6.648, 6.696], [3.985, 6.647, 12.746], [10.433, 0.871, 7.892], [6.603, 4.826, 8.688], [7.134, 7.428, 12.249], [10.237, 1.318, 6.337], [4.345, 4.008, 13.288], [1.721, 0.449, 15.25], [9.246, 1.573, 12.433], [1.109, 5.613, 11.418], [8.426, 7.992, 5.841], [3.45, 2.437, 11.506], [4.064, 5.184, 12.132], [3.906, 7.888, 8.246], [0.742, 6.601, 12.71], [9.047, 0.356, 5.713], [1.273, 0.52, 8.723], [5.052, 3.951, 6.867], [8.095, 9.594, 6.214], [8.754, 8.41, 8.779], [5.191, 4.91, 10.982], [1.144, 6.795, 14.329], [3.389, 1.822, 10.033], [2.573, 0.771, 6.183], [4.541, 2.48, 7.318], [5.128, 10.182, 6.348], [2.804, 9.16, 12.073], [0.989, 1.547, 14.28], [7.499, 9.664, 12.961], [6.324, 8.881, 12.092], [6.667, 5.123, 10.307], [2.104, 8.151, 14.418], [3.836, 2.458, 13.063], [2.544, 4.905, 11.569], [10.494, 7.38, 15.303], [2.347, 10.496, 7.619], [8.534, 2.509, 13.496], [4.578, 6.407, 8.098], [9.345, 3.655, 10.362], [10.407, 4.575, 11.182], [7.17, 6.568, 10.882], [9.54, 2.167, 10.96], [7.896, 7.128, 8.265], [5.435, 1.147, 7.029], [3.135, 2.264, 6.522], [9.962, 4.317, 7.31], [8.438, 0.208, 12.172], [4.354, 2.448, 8.924], [2.32, 7.533, 8.008], [6.473, 6.124, 6.339], [8.878, 5.3, 6.586], [1.109, 0.936, 5.502], [3.884, 8.349, 9.789], [0.96, 6.769, 8.483], [9.624, 3.639, 8.756], [4.681, 8.892, 7.233], [5.628, 5.337, 7.49], [1.854, 1.855, 9.465], [3.78, 10.468, 5.424], [8.466, 8.271, 12.918], [2.458, 2.329, 13.992], [1.451, 9.847, 9.924], [5.807, 5.591, 21.566], [7.062, 2.089, 23.147], [8.613, 3.622, 17.987], [6.047, 2.36, 19.481], [8.53, 5.593, 21.752], [5.808, 2.09, 21.565], [5.77, 0.34, 23.522], [0.726, 9.162, 16.003], [5.768, 7.346, 23.522], [9.451, 5.634, 18.027], [4.788, 2.036, 18.01], [7.833, 1.76, 18.994], [0.515, 3.842, 23.514], [9.646, 7.341, 22.04], [1.969, 5.519, 14.816], [9.882, 7.416, 19.956], [10.022, 0.252, 19.744], [3.726, 0.242, 18.185], [8.815, 0.467, 17.604], [7.064, 9.088, 23.147], [7.097, 7.171, 19.19], [3.282, 2.092, 21.761], [5.81, 9.086, 21.564], [9.644, 3.841, 22.039], [0.516, 0.341, 23.514], [6.938, 10.249, 14.331], [8.532, 9.09, 21.753], [4.473, 3.747, 19.919], [0.167, 2.609, 15.101], [4.394, 7.344, 22.052], [10.108, 8.798, 17.759], [8.211, 7.34, 23.57], [2.956, 3.842, 23.574], [4.465, 7.463, 19.909], [5.768, 3.844, 23.522], [7.93, 1.811, 16.391], [8.209, 3.841, 23.566], [1.807, 9.09, 23.147], [9.752, 3.821, 19.892], [0.514, 7.341, 23.514], [4.974, 5.911, 15.547], [2.36, 1.875, 17.599], [3.429, 7.415, 18.258], [1.696, 3.901, 19.206], [0.832, 1.94, 19.38], [0.558, 5.585, 21.558], [7.565, 9.509, 18.242], [1.808, 5.589, 23.146], [7.063, 5.591, 23.147], [2.098, 0.244, 19.53], [4.992, 0.307, 19.829], [4.759, 8.963, 17.9], [9.645, 0.342, 22.041], [3.28, 9.094, 21.761], [2.955, 0.342, 23.576], [3.28, 5.593, 21.76], [0.554, 2.089, 21.559], [8.211, 0.34, 23.569], [4.396, 0.342, 22.053], [10.137, 2.117, 17.843], [8.369, 7.466, 17.767], [0.745, 9.041, 19.438], [6.078, 8.806, 19.476], [4.396, 3.844, 22.05], [2.197, 9.052, 17.573], [3.426, 3.651, 18.248], [8.44, 4.186, 16.022], [0.557, 9.087, 21.559], [8.528, 2.09, 21.753], [1.809, 2.091, 23.146], [2.954, 7.342, 23.575], [0.33, 5.599, 19.488], [6.681, 3.955, 18.266], [3.232, 5.568, 17.455], [4.782, 1.302, 13.607], [4.829, 8.675, 14.506], [7.224, 7.432, 16.216], [1.778, 7.145, 19.31], [3.73, 3.456, 16.058], [6.197, 3.95, 15.984], [9.732, 10.37, 15.853], [6.616, 6.568, 13.482], [10.372, 8.892, 11.648], [3.549, 8.202, 13.36], [8.924, 2.716, 15.195], [4.231, 0.516, 16.075], [2.994, 1.781, 15.852], [5.989, 7.226, 14.988], [0.24, 0.986, 12.955], [5.23, 10.442, 14.707], [3.426, 5.166, 15.657]]}, "structure_after_r2SCAN": {"cell_angstrom": [10.5, 10.5, 29.0], "elements": "O O Si O O O O O O O Si O O O Si Si O O Si Si O O Si Si O O Si O Si Si O Si Si Si Si Si O Si Si O Si O Si O O O O O Si O O O O O O Si O O O O O O O Si O O Si O O O O O O Hf Hf Hf O O O Hf O O O O O Hf O O O Hf Hf Hf O O O Hf O O O O O Hf O O O O O O O Hf O O O O Hf O Hf O O Hf Hf O O O Hf O O O O O Hf O Hf Hf Hf Hf O Hf O O O Hf O Hf O O O O O O O Ca O O Ca Al Al O Al Al O Al Al", "tags": "1010001011010010111101101000001110001111111110101111000010000010000101112211222121112211111212222121121221212212111112122111222222211112111222211111111111111111111", "positions_angstrom": [[8.748, 8.761, 10.294], [10.096, 2.97, 6.347], [2.992, 9.473, 10.522], [10.276, 7.886, 8.471], [8.275, 9.634, 7.827], [0.673, 5.413, 7.589], [7.785, 3.957, 10.723], [6.567, 9.819, 5.682], [1.11, 6.501, 10.088], [3.868, 0.279, 10.222], [7.968, 6.648, 6.696], [3.919, 6.576, 12.656], [10.433, 0.871, 7.892], [6.603, 4.826, 8.688], [7.103, 7.319, 12.242], [10.237, 1.318, 6.337], [4.248, 3.961, 13.298], [1.632, 0.281, 15.123], [9.165, 1.459, 12.322], [1.064, 5.522, 11.37], [8.426, 7.992, 5.841], [3.497, 2.418, 11.475], [4.007, 5.101, 12.088], [3.906, 7.888, 8.246], [0.681, 6.51, 12.64], [9.047, 0.356, 5.713], [1.273, 0.52, 8.723], [5.052, 3.951, 6.867], [8.095, 9.594, 6.214], [8.754, 8.41, 8.779], [5.17, 4.825, 10.977], [1.073, 6.642, 14.255], [3.395, 1.798, 10.017], [2.573, 0.771, 6.183], [4.541, 2.48, 7.318], [5.128, 10.182, 6.348], [2.753, 9.118, 12.06], [0.906, 1.38, 14.162], [7.432, 9.57, 12.9], [6.274, 8.754, 12.042], [6.65, 5.038, 10.313], [2.033, 7.996, 14.353], [3.799, 2.39, 13.042], [2.496, 4.808, 11.506], [10.411, 7.204, 15.217], [2.347, 10.496, 7.619], [8.469, 2.42, 13.369], [4.578, 6.407, 8.098], [9.307, 3.572, 10.341], [10.36, 4.482, 11.175], [7.199, 6.462, 10.879], [9.513, 2.059, 10.864], [7.896, 7.128, 8.265], [5.435, 1.147, 7.029], [3.135, 2.264, 6.522], [9.962, 4.317, 7.31], [8.298, 0.137, 12.072], [4.354, 2.448, 8.924], [2.32, 7.533, 8.008], [6.473, 6.124, 6.339], [8.878, 5.3, 6.586], [1.109, 0.936, 5.502], [3.871, 8.332, 9.792], [0.96, 6.769, 8.483], [9.624, 3.639, 8.756], [4.681, 8.892, 7.233], [5.628, 5.337, 7.49], [1.856, 1.848, 9.464], [3.78, 10.468, 5.424], [8.415, 8.194, 12.898], [2.38, 2.159, 13.875], [1.438, 9.836, 9.91], [5.72, 5.348, 21.402], [6.974, 1.846, 22.984], [8.511, 3.406, 17.847], [5.942, 2.119, 19.32], [8.443, 5.35, 21.589], [5.72, 1.847, 21.402], [5.682, 0.098, 23.359], [0.63, 8.999, 15.887], [5.681, 7.103, 23.358], [9.367, 5.414, 17.89], [4.678, 1.801, 17.861], [7.736, 1.542, 18.836], [0.428, 3.599, 23.35], [9.559, 7.099, 21.877], [1.891, 5.353, 14.706], [9.783, 7.195, 19.777], [9.928, 0.034, 19.59], [3.62, 0.011, 18.051], [8.713, 0.26, 17.464], [6.977, 8.845, 22.984], [6.991, 6.942, 19.052], [3.195, 1.85, 21.598], [5.723, 8.844, 21.4], [9.557, 3.599, 21.876], [0.428, 0.098, 23.351], [6.873, 10.144, 14.273], [8.444, 8.848, 21.59], [4.396, 3.516, 19.764], [0.093, 2.457, 14.964], [4.307, 7.102, 21.888], [10.0, 8.656, 17.616], [8.124, 7.097, 23.407], [2.869, 3.599, 23.41], [4.35, 7.241, 19.737], [5.681, 3.601, 23.359], [7.855, 1.651, 16.251], [8.122, 3.599, 23.402], [1.72, 8.848, 22.984], [9.664, 3.583, 19.729], [0.427, 7.099, 23.351], [4.85, 5.81, 15.469], [2.253, 1.678, 17.467], [3.333, 7.194, 18.09], [1.613, 3.685, 19.077], [0.731, 1.732, 19.23], [0.471, 5.343, 21.394], [7.478, 9.3, 18.132], [1.721, 5.346, 22.982], [6.976, 5.349, 22.983], [2.003, 0.031, 19.394], [4.899, 0.072, 19.676], [4.668, 8.741, 17.731], [9.558, 0.1, 21.878], [3.192, 8.851, 21.598], [2.868, 0.099, 23.413], [3.193, 5.35, 21.596], [0.467, 1.847, 21.396], [8.124, 0.097, 23.405], [4.309, 0.1, 21.889], [10.045, 1.9, 17.687], [8.312, 7.261, 17.684], [0.653, 8.825, 19.294], [5.976, 8.578, 19.317], [4.309, 3.601, 21.887], [2.096, 8.853, 17.444], [3.338, 3.437, 18.113], [8.364, 4.027, 15.888], [0.47, 8.844, 21.396], [8.441, 1.848, 21.59], [1.722, 1.848, 22.982], [2.867, 7.099, 23.411], [0.258, 5.366, 19.33], [6.577, 3.723, 18.09], [3.118, 5.336, 17.323], [4.776, 1.259, 13.583], [4.776, 8.557, 14.43], [7.156, 7.245, 16.138], [1.677, 6.92, 19.13], [3.661, 3.259, 15.922], [6.146, 3.832, 15.812], [9.641, 10.198, 15.677], [6.559, 6.44, 13.446], [10.357, 8.833, 11.646], [3.479, 8.102, 13.311], [8.853, 2.564, 15.07], [4.111, 0.307, 15.951], [2.91, 1.593, 15.749], [5.9, 7.101, 14.937], [0.142, 0.813, 12.842], [5.17, 10.329, 14.626], [3.347, 4.968, 15.531]]}, "run_times": ["melt and quench of 2 cells with the learned potential PET-MAD, 64 runs (163 atoms): 1,989 to 5,285 s each on 4 vCPUs (AMD EPYC, Intel Xeon).", "r²SCAN relaxation, 127 runs (163 atoms): 100 to 832 s each on 16 vCPUs (AMD EPYC, Intel Xeon).", "HSE06 single point, 4 runs (163 atoms): 403 to 799 s each on 16 vCPUs (AMD EPYC, Intel Xeon)."]}